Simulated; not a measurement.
{"formula": "Zn2P2S6", "space_group": "C2/m", "property": "electric field gradients and quadrupole couplings", "method": {"name": "r²SCAN+rVV10", "program": "dft", "known_error": "In our tests on 74 crystals, 83 quadrupole couplings of various elements lay typically 10% from the measured ones, and within 25% four times in five, though small ones can be far off."}, "notes": ["The gradients are for atoms at rest. Vzz is the tensor's principal value of largest size. A coupling is the size of eQVzz/h, for the isotope's tabulated quadrupole moment Q (Stone, IAEA, INDC(NDS)-0833, 2021). A site's number counts its element's sites in the structure's order.", "The remaining notes are on the crystal's structure and ground state.", "The gap in r²SCAN+rVV10 is typically 20 to 30% too narrow, by our tests."], "values": {"sites": {"Zn": {"Vzz_1e21_V_per_m2": -1.08, "asymmetry": 0.06, "Vzz_axis": "at 51° to its shortest bond (to S)", "isotope": "67Zn", "quadrupole_coupling_size_MHz": 3.2, "highest_NQR_line_MHz": 0.959}, "P": {"Vzz_1e21_V_per_m2": -0.92, "asymmetry": 0.12}, "S1": {"Vzz_1e21_V_per_m2": 17.4, "asymmetry": 0.08, "isotope": "33S", "quadrupole_coupling_size_MHz": 29.2, "highest_NQR_line_MHz": 14.6}, "S2": {"Vzz_1e21_V_per_m2": 17.4, "asymmetry": 0.08, "isotope": "33S", "quadrupole_coupling_size_MHz": 29.2, "highest_NQR_line_MHz": 14.6}}}, "structure": {"cell": {"a": 5.945, "b": 10.297, "c": 6.757, "beta": 106.93}, "sites": [["Zn", "4g", 0, 0.1674, 0], ["P", "4i", 0.4434, 0, 0.8303], ["S", "4i", 0.2505, 0, 0.2462], ["S", "8j", 0.2474, 0.3345, 0.2474]], "relaxed_in": "r²SCAN+rVV10", "starting_structure": "a calculated one from the Materials Project"}, "ground_state": {"method": "r²SCAN+rVV10", "program": "dft", "energy_above_hull_meV_per_atom": 0, "magnetic_order": "none"}, "run_times": {"this_property": ["r²SCAN+rVV10 single point with electric field gradients (10 atoms, 192 k-points): 17 s on 4 vCPUs (Intel Xeon)."]}}